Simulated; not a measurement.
{"formula": "Y2Au4InGa3", "space_group": "P-4m2", "property": "optical response and colour of a metal", "method": {"name": "r²SCAN", "program": "dft", "known_error": "In our tests on 21 metals, its reflectance near 633 nm missed the measured one by 4 percentage points in the median, but by 19 to 28 in copper, TiN and AuAl₂, and in an earlier test by 38 in VN."}, "notes": ["The spectrum is that of independent particles, without local fields or spin–orbit coupling. The free electrons' damping isn't calculated, but taken as 0.1 eV. The transitions between bands are smeared by 0.1 eV, and their lifetimes, which would smooth peaks and dips, are left out.", "A reflectance is a flat surface's at normal incidence, and the colour is that of its mirror reflection in daylight. They and ε are means over polarisations. The film is free-standing and has that mean ε, and the sunlight is AM1.5G. The sphere is far smaller than the wavelength, and a value for a range is a mean over photon energy.", "r²SCAN puts the filled d bands of Au too high, so any transitions from them begin too low, in a true metal by some tenths of an eV.", "The lowest plasmon is taken as the first energy at which ε₁ rises through zero with an ε₂ under 2, or under 5 if that zero is sharp. The strongest peak of energy loss can lie far higher. Over 8 eV ε₁ often grazes zero, so the plasmon can be many eV wide, and another zero could have counted. Its energy hasn't been tested against measurement."], "values": {"unscreened_plasma_energy_of_free_electrons_eV": 5.61, "least_unscreened_plasma_energy_over_polarisations_eV": 5.49, "polarisation_of_plasmon_and_onset": "none, as they are those of the mean ε", "lowest_plasmon_eV": 12.03, "interband_onset_eV": null, "reflectance_percent": {"450 nm": 47, "550 nm": 51, "633 nm": 57, "650 nm": 60}, "permittivity_at_633_nm": {"ε1": -5.6, "ε2": 14}, "interband_ε2": {"0.5 eV": 57, "0.75 eV": 37, "1 eV": 20, "1.25 eV": 15, "1.5 eV": 18, "2 eV": 13, "3 eV": 12, "5 eV": 6.8}, "plasmonic_quality_−ε1/ε2_at_633_nm": 0.41, "colour_CIELAB": {"L*": 77, "a*": 2, "b*": 5, "C*": 5}, "sunlight_absorbed_by_an_opaque_piece_percent": 37, "daylight_through_a_10_nm_film_percent": 32, "width_of_hyperbolic_range_eV": 0.0, "absorption_of_a_small_sphere_in_water_um2_per_um3": {"400 to 700 nm": 20, "700 to 1350 nm": 5.9}, "mean_interband_ε2_from_800_to_2500_nm": 27}, "structure": {"cell": {"a": 4.279, "c": 11.112}, "sites": [["Y", "2g", 0, 0.5, 0.2361], ["Au", "1a", 0, 0, 0], ["Au", "1b", 0.5, 0.5, 0], ["Au", "2g", 0, 0.5, 0.6497], ["In", "1c", 0.5, 0.5, 0.5], ["Ga", "1d", 0, 0, 0.5], ["Ga", "2g", 0, 0.5, 0.8701]], "relaxed_in": "r²SCAN", "starting_structure": "a calculated one from the Alexandria database"}, "ground_state": {"method": "r²SCAN", "program": "dft", "energy_above_hull_meV_per_atom": 29, "magnetic_order": "none"}, "notes_on_the_results": {"notes": ["The free electrons' plasma energy is 5.61 eV (5.7 across c and 5.5 along c). With the transitions between bands, the lowest plasmon lies at 12.03 eV, where the mean ε₁ rises through zero and ε₂, with the free electrons' part, is 1.4.", "The mean ε₂ of the transitions between bands is already over 1 at 0.3 eV, the lowest energy that is looked at, so no onset is given. A clear window, in which it stays under 1 just above the plasmon, is looked for only where the plasmon lies under 5 eV.", "At 633 nm, depending on the polarisation, it reflects 59% across c and 52% along c, a contrast of 7 points.", "The absorption of a small sphere of it in water has no strong, clear peak between 0.5 and 5 eV, but rises to 74 μm² per μm³ by 5 eV. The sphere's plasmon needs ε₁ near −3.5 and a small ε₂.", "From 2.29 eV to 2.93 eV, ε₁ is negative for one polarisation and positive for another. But to count as hyperbolic it has to be larger in size than ε₂ in both, and no such range is 0.05 eV wide. Within that stretch it comes nearest at 2.72 eV, where ε is −1.4 + 12i across c and 1.1 + 12i along c."]}, "run_times": {"this_property": ["r²SCAN single point with independent-particle optics (10 atoms, 294 k-points, 147-point k-mesh for the optics, 147 bands, k·p interpolation between the k-points): 75 s on 4 vCPUs (AMD EPYC)."]}}